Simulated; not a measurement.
{"material": "amorphous SiO₂/largely crystalline HfO₂ with an oxide layer of 50% Ce and 50% Dy", "family": "dipole layers between amorphous silica and largely crystalline hafnia", "design": {"dopant": "Ce", "codopant": "Dy", "share": 50}, "added_cations_1e14_per_cm2": {"Ce": 3.63, "Dy": 3.63}, "method": "Learned potentials made this structure. NEP89 quenched the two films, and PET-MAD relaxed them, and then, with every mass set to 25 u, melted the middle of the stack at 5000 K, held it at 3200 K for 4.5 ps, cooled it to 1400 K in 9 ps and then to 100 K, and relaxed it. r²SCAN in our DFT code at 500 eV (PAW, Γ point, dipole correction) then relaxed it for up to 12 steps, towards 0.12 eV/Å. Atoms tagged 0 stayed where the potentials put them, and those tagged 2 moved as one body. The undoped stacks' and crystalline oxides' values were calculated beforehand in our DFT code, with the same PAW files. A threshold shift is the vacuum step of a blank, which is the same stack with a layer of HfO₂, less this stack's. The learned potential is poor for open 4f shells, so it melted Y in place of Dy, and only the DFT relaxation tells the two apart. There Dy is trivalent, with its 4f electrons held in the core, so their levels are left out of the gap.", "check_against_measurements": "This method missed its check: for six elements, differences between mean shifts were 0.32 V off, where 0.25 was allowed and predicting no change gives 0.44. That supports a large change's direction, and not its size. The other quantities are unchecked. No measured shift was compared for Ce. Measured with Dy alone, in other stacks: about −0.25 V from a 1 nm cap, of which an unknown share reached the interface (Van Elshocht et al., Journal of Vacuum Science and Technology B 27, 209, 2009).", "limits": "There is no silicon channel, gate metal or fixed charge, and the layer was put at the interface by hand. The potentials have no explicit long-range electrostatics. PET-MAD's energies favour large dipoles more than r²SCAN's do, so it probably exaggerates differences between layers. The slab's free faces can set its gap. The melt's height is fixed by an assumed volume for each oxide, which the added thickness mostly repeats.", "note": "This is one small glass. Its step scatters from glass to glass by 0.6 to 1.2 V, depending on the layer, so only the mean of many is a prediction. A state's shares are as our DFT code divides it among the atoms, and another division would give other shares.", "caution": "Some of these results are doubtful; see the notes after them.", "zero_of_the_shifts": "The blank only adds HfO₂ to HfO₂, which should shift nothing, yet its vacuum step lies 0.26 ± 0.05 V from that of the stack with no layer, for an unknown cause. So the zero of these shifts is unsure by about that much, and those from the blank were mostly more negative than the measured ones.", "threshold_shift_of_all_cells_V": {"mean": -0.493, "standard_error": 0.064, "cells": 121, "mean_from_the_stack_with_no_layer": -0.224}, "r2SCAN": {"vacuum_step_hafnia_less_silica_eV": -0.799, "slab_gap_eV": 1.474, "highest_filled_state_shares": {"Si": 0.0, "O": 0.95, "Hf": 0.04, "Ce": 0.0, "Dy": 0.0}, "lowest_empty_state_shares": {"Si": 0.0, "O": 0.04, "Hf": 0.0, "Ce": 0.96, "Dy": 0.0}, "threshold_shift_V": -1.293, "largest_force_left_eV_per_angstrom": 0.104, "dopants": {"Ce": {"effective_coordination_number": 5.23, "oxygen_bond_angstrom": 2.255, "share_of_its_oxygens_on_Si": 0.36, "share_of_its_oxygens_on_Hf": 0.55}, "Dy": {"effective_coordination_number": 6.02, "oxygen_bond_angstrom": 2.315, "share_of_its_oxygens_on_Si": 0.3, "share_of_its_oxygens_on_Hf": 0.61}}, "Si_O_Si_bridges": 43, "oxygens_on_one_Si": 10, "O_O_bonds": 0}, "structure_from_the_learned_potentials": {"cell_angstrom": [10.5, 10.5, 29.0], "elements": "Si O Si Si Si O O O O Si O O Si O O O O O Si O O Si O O Si Si O Si O Si O O O O Si O O Si O Si O O O Si Si O Si Si Si O Si O O O Si O O O O O O O O Si O O O O O Si O O O Hf Hf Hf Hf Hf Hf O Hf O Hf O O O O O Hf Hf O O O O Hf O O O Hf O O O O O Hf O O O O Hf Hf Hf Hf O O O O O O O O Hf O Hf O O O Hf O O O O Hf O O O O Hf O Hf O O Hf O Ce Ce O O O O O Dy O O O Ce O Ce O O Dy Dy Dy O O O", "tags": "1111011000111011111000110010011000100100011110010011110001100100001101111212212111112121222112222111121212112122121122111121122111221122222212221111111111111111111111", "positions_angstrom": [[9.022, 8.341, 11.776], [9.678, 9.812, 11.562], [6.283, 7.776, 11.397], [2.215, 7.144, 9.343], [8.864, 7.868, 6.197], [0.032, 1.728, 11.885], [1.292, 5.854, 9.802], [5.533, 2.681, 6.534], [7.373, 4.471, 5.894], [2.384, 2.802, 8.75], [2.349, 2.572, 13.203], [9.439, 4.409, 10.117], [5.844, 4.854, 11.438], [10.433, 10.126, 8.425], [4.031, 9.838, 10.033], [8.978, 1.215, 9.697], [9.072, 7.698, 10.27], [3.328, 1.786, 9.565], [7.868, 7.427, 9.205], [9.747, 3.645, 5.246], [7.304, 3.575, 8.339], [9.928, 2.061, 5.626], [6.713, 6.23, 11.655], [9.478, 7.357, 12.967], [4.35, 5.27, 8.654], [6.373, 3.944, 7.045], [2.383, 8.052, 10.692], [0.784, 9.171, 7.413], [3.167, 4.187, 8.535], [0.431, 6.587, 16.43], [0.718, 4.304, 11.941], [6.188, 0.344, 5.516], [8.029, 0.079, 7.361], [1.421, 7.861, 8.099], [0.55, 4.514, 10.331], [2.064, 2.247, 7.287], [4.922, 0.519, 7.868], [6.477, 2.001, 11.634], [10.311, 8.581, 6.276], [8.949, 4.845, 6.027], [3.718, 6.763, 8.734], [7.985, 3.574, 13.546], [7.42, 8.616, 12.24], [8.463, 4.591, 8.854], [4.552, 0.728, 9.446], [1.906, 10.106, 6.73], [2.13, 1.106, 6.153], [9.337, 0.857, 11.24], [5.07, 1.144, 6.368], [5.334, 5.141, 7.386], [3.533, 9.036, 11.355], [4.784, 8.075, 11.827], [5.783, 1.225, 10.385], [7.551, 5.863, 9.164], [7.746, 10.481, 5.755], [3.649, 1.097, 5.57], [9.071, 6.394, 5.522], [4.965, 5.027, 10.112], [6.757, 3.527, 11.148], [9.815, 1.931, 7.255], [0.899, 1.515, 5.155], [3.202, 9.97, 12.625], [9.45, 4.824, 7.584], [9.256, 0.728, 8.194], [8.181, 7.773, 7.682], [7.981, 8.925, 5.316], [5.073, 4.655, 12.816], [7.92, 1.239, 11.971], [8.751, 1.072, 5.038], [0.827, 2.854, 12.762], [6.551, 8.146, 9.821], [1.084, 3.169, 9.601], [8.887, 6.427, 20.172], [6.985, 9.192, 23.533], [5.097, 7.422, 18.272], [8.735, 6.608, 22.434], [5.233, 1.356, 22.431], [3.476, 4.99, 19.818], [5.233, 6.605, 22.435], [7.001, 6.53, 18.326], [6.912, 4.985, 19.685], [5.215, 0.832, 20.389], [6.118, 3.991, 14.401], [9.437, 7.014, 15.973], [1.732, 10.487, 23.902], [8.762, 1.135, 20.218], [10.488, 5.199, 21.954], [1.654, 6.403, 20.263], [10.484, 9.194, 23.534], [1.733, 6.606, 22.438], [10.48, 10.448, 21.949], [1.725, 1.13, 20.365], [2.887, 3.612, 17.583], [3.482, 10.443, 21.947], [10.484, 3.942, 23.535], [6.985, 2.469, 22.143], [1.731, 2.792, 23.959], [5.98, 9.136, 18.872], [8.76, 7.699, 18.369], [1.97, 1.227, 15.574], [9.39, 1.528, 16.252], [8.735, 8.043, 23.961], [0.278, 0.951, 18.267], [5.233, 10.484, 23.904], [7.018, 0.004, 19.863], [10.485, 7.725, 22.143], [6.869, 2.543, 15.698], [8.605, 9.121, 19.806], [8.732, 10.485, 23.908], [6.124, 9.914, 16.749], [8.735, 1.357, 22.433], [3.484, 9.192, 23.532], [10.432, 10.216, 19.835], [1.734, 8.046, 23.962], [5.086, 3.882, 19.54], [9.499, 9.973, 14.601], [6.986, 10.442, 21.948], [3.483, 7.718, 22.146], [3.406, 1.244, 18.426], [6.805, 1.007, 18.079], [5.18, 6.38, 20.263], [1.72, 2.403, 18.701], [10.483, 2.476, 22.14], [10.438, 4.977, 19.792], [7.989, 8.963, 16.989], [6.985, 7.719, 22.144], [8.731, 5.234, 23.905], [3.414, 10.398, 19.843], [3.53, 8.822, 18.55], [7.018, 3.845, 17.978], [5.234, 2.792, 23.958], [3.48, 5.191, 21.952], [1.819, 7.736, 18.679], [4.339, 3.375, 15.295], [6.981, 5.193, 21.95], [3.483, 2.469, 22.144], [5.232, 5.234, 23.908], [3.482, 3.941, 23.535], [8.735, 2.793, 23.961], [1.731, 1.358, 22.43], [8.682, 3.916, 19.935], [5.234, 8.044, 23.958], [6.984, 3.94, 23.533], [1.734, 5.235, 23.914], [8.659, 2.508, 18.08], [8.221, 1.343, 14.511], [1.764, 3.858, 20.105], [6.832, 10.134, 14.873], [3.385, 6.273, 18.266], [0.099, 6.289, 18.084], [4.664, 0.664, 16.085], [8.062, 8.299, 14.789], [1.532, 7.759, 16.527], [7.291, 5.7, 14.717], [0.781, 5.322, 15.507], [3.755, 1.008, 14.199], [0.047, 8.872, 18.224], [9.25, 5.168, 14.018], [5.393, 8.093, 16.446], [1.667, 9.154, 20.142], [2.082, 3.516, 15.49], [0.376, 10.325, 16.264], [5.028, 2.609, 17.429], [5.724, 1.963, 13.076], [0.04, 3.171, 14.146], [0.073, 3.614, 18.17]]}, "structure_after_r2SCAN": {"cell_angstrom": [10.5, 10.5, 29.0], "elements": "Si O Si Si Si O O O O Si O O Si O O O O O Si O O Si O O Si Si O Si O Si O O O O Si O O Si O Si O O O Si Si O Si Si Si O Si O O O Si O O O O O O O O Si O O O O O Si O O O Hf Hf Hf Hf Hf Hf O Hf O Hf O O O O O Hf Hf O O O O Hf O O O Hf O O O O O Hf O O O O Hf Hf Hf Hf O O O O O O O O Hf O Hf O O O Hf O O O O Hf O O O O Hf O Hf O O Hf O Ce Ce O O O O O Dy O O O Ce O Ce O O Dy Dy Dy O O O", "tags": "1111011000111011111000110010011000100100011110010011110001100100001101111212212111112121222112222111121212112122121122111121122111221122222212221111111111111111111111", "positions_angstrom": [[8.952, 8.358, 11.785], [9.622, 9.828, 11.605], [6.217, 7.782, 11.367], [2.208, 7.129, 9.324], [8.864, 7.868, 6.197], [-0.042, 1.759, 11.86], [1.273, 5.842, 9.75], [5.533, 2.681, 6.534], [7.373, 4.471, 5.894], [2.384, 2.802, 8.75], [2.257, 2.573, 13.16], [9.423, 4.406, 10.108], [5.802, 4.853, 11.445], [10.433, 10.126, 8.425], [3.995, 9.823, 10.005], [8.94, 1.201, 9.692], [9.018, 7.742, 10.269], [3.307, 1.776, 9.571], [7.835, 7.434, 9.196], [9.747, 3.645, 5.246], [7.304, 3.575, 8.339], [9.928, 2.061, 5.626], [6.645, 6.242, 11.671], [9.347, 7.324, 12.95], [4.35, 5.27, 8.654], [6.373, 3.944, 7.045], [2.344, 8.024, 10.676], [0.784, 9.171, 7.413], [3.167, 4.187, 8.535], [0.144, 6.619, 16.379], [0.713, 4.333, 11.894], [6.188, 0.344, 5.516], [8.029, 0.079, 7.361], [1.421, 7.861, 8.099], [0.537, 4.512, 10.29], [2.064, 2.247, 7.287], [4.922, 0.519, 7.868], [6.415, 2.014, 11.625], [10.311, 8.581, 6.276], [8.949, 4.845, 6.027], [3.718, 6.763, 8.734], [7.842, 3.539, 13.614], [7.341, 8.648, 12.204], [8.454, 4.598, 8.848], [4.524, 0.716, 9.436], [1.906, 10.106, 6.73], [2.13, 1.106, 6.153], [9.275, 0.863, 11.241], [5.07, 1.144, 6.368], [5.334, 5.141, 7.386], [3.471, 9.028, 11.32], [4.729, 8.096, 11.82], [5.745, 1.23, 10.374], [7.542, 5.866, 9.168], [7.746, 10.481, 5.755], [3.649, 1.097, 5.57], [9.071, 6.394, 5.522], [4.965, 5.019, 10.1], [6.737, 3.54, 11.164], [9.815, 1.931, 7.255], [0.899, 1.515, 5.155], [3.064, 9.965, 12.556], [9.45, 4.824, 7.584], [9.256, 0.728, 8.194], [8.181, 7.773, 7.682], [7.981, 8.925, 5.316], [4.968, 4.622, 12.776], [7.854, 1.248, 11.958], [8.751, 1.072, 5.038], [0.745, 2.898, 12.72], [6.494, 8.128, 9.79], [1.066, 3.158, 9.577], [8.527, 6.451, 20.108], [6.589, 9.214, 23.461], [4.728, 7.424, 18.209], [8.339, 6.63, 22.362], [4.836, 1.379, 22.36], [3.092, 5.009, 19.75], [4.837, 6.628, 22.363], [6.634, 6.517, 18.265], [6.514, 4.972, 19.614], [4.829, 0.843, 20.291], [5.933, 3.962, 14.417], [9.152, 6.903, 15.833], [1.336, 10.509, 23.831], [8.374, 1.165, 20.117], [10.092, 5.222, 21.883], [1.275, 6.426, 20.202], [10.088, 9.217, 23.462], [1.337, 6.629, 22.367], [10.084, 10.471, 21.878], [1.327, 1.167, 20.293], [2.552, 3.627, 17.541], [3.086, 10.466, 21.876], [10.088, 3.965, 23.464], [6.589, 2.492, 22.072], [1.335, 2.815, 23.887], [5.685, 9.106, 18.783], [8.39, 7.709, 18.373], [1.735, 1.193, 15.45], [9.154, 1.541, 16.142], [8.339, 8.066, 23.889], [-0.069, 0.957, 18.187], [4.837, 10.507, 23.832], [6.638, 0.013, 19.8], [10.089, 7.747, 22.072], [6.627, 2.49, 15.687], [8.224, 9.14, 19.763], [8.336, 10.508, 23.836], [5.825, 9.865, 16.681], [8.339, 1.379, 22.361], [3.088, 9.215, 23.46], [10.048, 10.244, 19.773], [1.337, 8.069, 23.89], [4.691, 3.878, 19.509], [9.224, 9.885, 14.586], [6.59, 10.465, 21.876], [3.087, 7.741, 22.074], [2.999, 1.248, 18.34], [6.481, 0.976, 17.991], [4.789, 6.386, 20.184], [1.333, 2.434, 18.638], [10.087, 2.499, 22.069], [10.061, 4.988, 19.728], [7.669, 8.898, 16.886], [6.588, 7.742, 22.073], [8.334, 5.257, 23.833], [3.019, 10.439, 19.786], [3.195, 8.833, 18.554], [6.605, 3.823, 17.916], [4.838, 2.815, 23.886], [3.084, 5.214, 21.88], [1.457, 7.772, 18.652], [4.13, 3.407, 15.292], [6.585, 5.216, 21.878], [3.087, 2.492, 22.072], [4.836, 5.256, 23.836], [3.086, 3.964, 23.463], [8.339, 2.816, 23.889], [1.335, 1.381, 22.358], [8.298, 3.939, 19.836], [4.838, 8.066, 23.887], [6.588, 3.963, 23.461], [1.337, 5.258, 23.843], [8.291, 2.493, 17.986], [7.932, 1.248, 14.477], [1.382, 3.878, 20.044], [6.507, 10.06, 14.788], [2.994, 6.301, 18.195], [-0.227, 6.32, 18.015], [4.389, 0.68, 16.061], [7.774, 8.236, 14.725], [1.158, 7.869, 16.479], [7.073, 5.691, 14.656], [0.619, 5.367, 15.495], [3.539, 0.972, 14.156], [-0.341, 8.882, 18.198], [9.068, 5.168, 14.02], [4.999, 8.092, 16.382], [1.285, 9.189, 20.088], [1.899, 3.558, 15.439], [0.114, 10.307, 16.217], [4.693, 2.582, 17.417], [5.63, 1.952, 13.046], [-0.042, 3.254, 14.084], [-0.303, 3.638, 18.104]]}, "notes_on_the_results": {"known_limit": "Where our DFT code holds a lanthanide's 4f shell in the core, it uses pslibrary's PAW files with an added f projector. That projector was set by agreement with VASP, so a repeat in VASP isn't wholly independent. "}, "run_times": ["melt and quench of 2 cells with the learned potential PET-MAD, 64 runs (166 atoms): 2,069 to 6,482 s each on 4 vCPUs (AMD EPYC, Intel Xeon).", "r²SCAN relaxation in our DFT code, 128 runs (166 atoms): 449 to 12,205 s each on 16 vCPUs (AMD EPYC, Intel Xeon).", "HSE06 single point in our DFT code, 3 runs (166 atoms): 586 to 864 s each on 16 vCPUs (AMD EPYC, Intel Xeon)."]}